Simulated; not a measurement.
{"formula": "NaBa3Ir2O9", "space_group": "P6_3/mmc", "property": "refractive index and optical absorption", "method": {"name": "r²SCAN by independent particles, moved to HSE06's gap, without excitons, local fields, phonons or spin–orbit coupling", "program": "dft", "known_error": "We have no test on magnets, and in our tests on 54 other crystals with direct gaps over 1.2 eV, it missed the refractive index measured below the gap by 3% on average."}, "notes": ["Spin–orbit coupling, which is left out, may change the gap and this spectrum.", "The onsets share the error of HSE06's gap. In our one test on a magnet of a 4d or 5d metal HSE06's gap was about 2 eV wider than the measured one, and in 44 magnetic insulators of 3d metals it missed by 0.7 eV on average.", "Coordinates of k are in the reciprocal axes of the conventional cell.", "The remaining notes are on the crystal's structure and ground state.", "The ground state's two gaps alone don't show whether spin–orbit coupling has inverted the bands.", "With spin–orbit coupling a gap in r²SCAN is usually too narrow, unless the bands are inverted, so it needn't be nearer the real one than the gap without.", "The magnetic orders were compared without spin–orbit coupling, which is strong on Ir, and can change which is lowest.", "r²SCAN can choose the wrong magnetic order, or give one to a crystal that really has none."], "caution": "Some of these results are doubtful; see the notes after them.", "values": {"refractive_index_at_long_wavelengths": 2.63, "electronic_permittivity": 6.98, "refractive_index_at_589_nm": 2.21, "refractive_index_at_589_nm_by_polarisation": {"across c": 2.4, "along c": 1.84}, "birefringence_at_long_wavelengths": 0.53, "birefringence_at_589_nm": 0.56, "abbe_number": null, "onset_of_direct_absorption_at_1_per_μm_eV": 1.15, "onset_above_band_gap_eV": 0.09, "onset_of_direct_absorption_at_10_per_μm_eV": 1.33, "direct_absorption_at_589_nm_per_μm": 19, "efficiency_of_an_ideal_solar_cell_0.5_μm_thick_by_direct_absorption_percent": 29.5}, "structure": {"cell": {"a": 5.9, "c": 14.389}, "sites": [["Na", "2a", 0, 0, 0], ["Ba", "2b", 0, 0, 0.25], ["Ba", "4f", "1/3", "2/3", 0.0888], ["Ir", "4f", "1/3", "2/3", 0.6594], ["O", "6h", 0.5111, 0.0222, 0.25], ["O", "12k", 0.1784, 0.3568, 0.5894]], "relaxed_in": "r²SCAN", "starting_structure": "a measured one from the Crystallography Open Database"}, "ground_state": {"method": "r²SCAN", "program": "dft", "energy_above_hull_meV_per_atom": 0, "magnetic_order": "antiferromagnetic", "kind_of_order_is_decided_in_this_method": false}, "notes_on_the_results": {"notes": ["Every transition is moved up by 0.71 eV, which makes the least direct gap 1.15 eV, as in HSE06. The band gap in HSE06 is 1.06 eV, and without phonons nothing is absorbed between the two.", "The transition across r²SCAN's least direct gap, at a point near k = (0.42, 0.17, 0), is forbidden or nearly so: its Kane energy 2|p|²/m is under 0.01 eV. No transition at that point up to 3.0 eV higher has a mean Kane energy of 1 eV.", "Some polarisation reaches 1 per μm at 1.15 eV, and at 1.27 eV all of them do, a spread of 0.12 eV. By axis, it is first reached at 1.27 eV across c and 1.15 eV along c.", "Up to 8 eV, the mean ε₂, smoothed by 0.1 eV, has 7 peaks, of which the lowest in energy and the most prominent are 5.2 at 1.4 eV, 7.1 at 1.8 eV, 4.3 at 2.7 eV and 6.5 at 7.0 eV.", "Light of 589 nm lies above the direct gap, so the index there is the real part of a complex one, which we haven't tested and which can change fast with the wavelength. The mean index rises by 0.2362 from 656 to 486 nm, for an Abbe number of 5.1, which doesn't count, since the crystal absorbs at or near those wavelengths.", "The mean indices, the absorption, its onsets and the efficiency are from n and k averaged over the three principal polarisations, whose permittivities are the eigenvalues of the complex tensor. The electronic permittivity is the mean of those eigenvalues in the static limit, and so needn't be the mean index squared. At 589 nm the three polarisations have indices of 1.84, 2.40 and 2.40, and coefficients 4πk/λ of 50, 3.6 and 3.6 per μm. Where the polarisations differ much, a real film or powder can be far from their mean, depending on its grains' size and orientation. Strong transitions at lower photon energies push at least one polarisation's ε₁ near or below zero there. Local fields and those transitions' lifetimes would move and weaken that resonance, so the values at this wavelength are only rough.", "Sunlight (AM1.5G) offers 45.2 mA/cm² above the band gap of 1.06 eV, of which a film 500 nm thick on a mirror, with no reflection at its front, absorbs 41.7 by direct transitions. With only the radiative loss of a perfect absorber with that gap, a film's efficiency would be 29.5%. That is as uncertain as the absorption near the edge.", "The shift exceeds the gap that it corrects, so the strength of the absorption near the edge is uncertain. Where that absorption is strong, the index is uncertain too, even at long wavelengths. In a magnet one shift for all transitions is crude, and those within an ion's own shell, which colour many such crystals, are missing. If p, d or f levels of Ir form a band edge, spin–orbit coupling mixes them, which can brighten a weak or forbidden transition, though not one that parity forbids, and can shrink the spread between polarisations.", "HSE06 can hold up moments and open a false gap in a compound of a 4d or 5d metal that is really a metal, as many ruthenates and molybdates are.", "The remaining notes are on the crystal's structure and ground state.", "The magnetic order is undecided, since the states that were compared may fill their orbitals differently.", "Against the structure on which the magnetic orders were first compared, the lowest one's relaxation shifts atoms by up to 0.06 Å.", "Without a U, the gap in r²SCAN of a compound with moments on an open d shell can be several times too narrow."]}, "run_times": {"this_property": ["HSE06 single point with band energies (30 atoms, 32 k-points, bands at 3 k-points, spin-polarised): 2.2 min on 16 vCPUs (AMD EPYC).", "r²SCAN single point with independent-particle optics (30 atoms, 147 k-points, 269 bands, k·p interpolation between the k-points, spin-polarised): 1.9 min on 16 vCPUs (AMD EPYC).", "r²SCAN single point with independent-particle optics (30 atoms, 147 k-points, 1 k-point for the optics, 85 empty bands, spin-polarised): 80 s on 16 vCPUs (AMD EPYC).", "Together these used 87 vCPU-minutes."]}}